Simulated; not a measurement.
{"formula": "Na2Ga2GeSe6", "space_group": "Fdd2", "property": "band gap", "method": {"name": "HSE06, without phonons or spin–orbit coupling, but for the values that name the coupling", "program": "dft", "known_error": "In our tests on 150 semiconductors to which it gave 1 to 4 eV, HSE06 missed the measured gap by 0.3 eV on average, and was up to about 1 eV too narrow in ionic ones."}, "values": {"band_gap_eV": 2.85, "gap_type": "direct", "valence_top_at": "Γ", "conduction_bottom_at": "Γ", "least_direct_gap_eV": 2.85, "band_gap_with_spin_orbit_eV": 2.81}, "structure": {"cell": {"a": 13.199, "b": 23.62, "c": 7.531}, "sites": [["Na", "16b", 0.084, 0.2042, 0], ["Ga", "16b", 0.1112, 0.1164, 0.538], ["Ge", "8a", 0, 0, 0.2481], ["Se", "16b", 0.0459, 0.4223, 0.5705], ["Se", "16b", 0.0621, 0.3594, 0.0773], ["Se", "16b", 0.1078, 0.2716, 0.6759]], "relaxed_in": "r²SCAN+rVV10", "starting_structure": "a calculated one from the Materials Cloud three-dimensional crystals database, as copied in the data set Massive Atomic Diversity"}, "ground_state": {"method": "r²SCAN+rVV10", "program": "dft", "energy_above_hull_meV_per_atom": 0, "band_gap_eV": 2.33, "magnetic_order": "none"}, "notes_on_the_results": {"notes": ["The gap with spin–orbit coupling is HSE06's, less the 0.04 eV that the coupling takes from the gap in r²SCAN on this structure."]}, "run_times": {"this_property": ["HSE06 single point with band energies (22 atoms, 15 k-points, bands at 4 k-points): 56 s on 16 vCPUs (AMD EPYC).", "r²SCAN single point (22 atoms, 15 k-points): 21 s on 4 vCPUs (AMD EPYC).", "r²SCAN single point (22 atoms, 75 k-points): 18 s on 16 vCPUs (AMD EPYC).", "r²SCAN single point with band energies (22 atoms, 15 k-points, bands at 27 k-points): 24 s on 16 vCPUs (AMD EPYC).", "r²SCAN single point with band energies (22 atoms, 15 k-points, bands at 4 k-points): 29 s on 4 vCPUs (AMD EPYC).", "r²SCAN+SOC single point with band energies (22 atoms, 15 k-points, with a search for the band edges over many further k-points): 3.0 min on 16 vCPUs (AMD EPYC).", "Together these used 77 vCPU-minutes.", "Of these, the runs added for a study of the band edges with spin–orbit coupling (methods run: r²SCAN, r²SCAN+SOC) used 62 vCPU-minutes.", "A calculation may also rest on runs that weren't added for it."]}}